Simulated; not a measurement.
{"formula": "Li3AlH6", "space_group": "R-3", "property": "surface energy and band edges", "of": {"face": "(0 1 -1 2)", "termination": "LiH2, with Li at 0.23 Å beneath it as cut"}, "method": {"name": "r²SCAN on a slab, with HSE06 for the band edges that are marked so", "program": "dft", "known_error": "In our tests on ten faces, ionisation energies were on average 0.4 eV off in HSE06 and 0.8 in r²SCAN, and up to 1.1 and 1.7 too low (MgO), and seven faces' affinities 0.3 and 0.4 eV off on average, and up to 0.9 and 1.2; the surface energy is untested."}, "notes": ["The band edges are the crystal's own, and leave out the face's states in the gap.", "The cut breaks 22.5 Li–H (1.89 to 2.03 Å) bonds per nm², for the two new faces together.", "The slab is bare and stoichiometric. A learned potential (PET-OMat) chose its cut and starting positions, from which r²SCAN relaxed it, with its middle held. A reconstruction may have been missed.", "The remaining notes are on the crystal's structure and ground state.", "The gap in r²SCAN is typically 20 to 30% too narrow, by our tests."], "caution": "Some of these results are doubtful; see the notes after them.", "values": {"surface_energy_J_per_m2": 0.47, "ionisation_energy_eV": 5.1, "electron_affinity_eV": 0.89, "ionisation_energy_hse06_eV": 5.48, "electron_affinity_hse06_eV": 0.78, "gap_at_face_eV": 4.04, "empty_surface_states_below_conduction_bottom_eV": 0.17, "tensile_surface_stress_averaged_over_directions_N_per_m": -0.3, "outer_atoms_move_out_from_slab_middle_A": {"H": -0.04, "Li": -0.35}}, "structure": {"cell": {"a": 7.984, "c": 9.411}, "sites": [["Li", "18f", 0.0431, 0.2685, 0.2078], ["Al", "3a", 0, 0, 0], ["Al", "3b", 0, 0, 0.5], ["H", "18f", 0.0227, 0.1828, 0.8883], ["H", "18f", 0.027, 0.195, 0.4003]], "relaxed_in": "r²SCAN", "starting_structure": "a measured one, of the deuterated compound, from the Crystallography Open Database", "slab": {"atoms": 100, "thickness_A": 19.4, "surface_cell": {"a": 5.58, "b": 7.98, "gamma": 90.0}}}, "ground_state": {"method": "r²SCAN", "program": "dft", "energy_above_hull_meV_per_atom": 0, "magnetic_order": "none"}, "notes_on_the_results": {"notes": ["The lowest of the face's empty states lies only 1.06 eV under the vacuum level, and so may reach well outside the face."]}, "run_times": {"this_property": ["The learned potential PET-OMat, first guess at the structure, which DFT may not use (20 atoms): 10 s on 4 vCPUs (AMD EPYC).", "The learned potential PET-OMat, screening and relaxations of candidate slabs, 4 runs: from 87 s (at most 128 atoms, 1 face) to 11 min (at most 128 atoms, 13 faces) on 16 vCPUs, summing to 17 min.", "r²SCAN relaxation in a fixed cell (60 atoms, 9 k-points, cell with vacuum, 3 steps): 3 s on one H100 GPU.", "r²SCAN relaxation in a fixed cell (60 atoms, 9 k-points, cell with vacuum, 5 steps): 15 s on 16 vCPUs (AMD EPYC).", "r²SCAN single point (60 atoms, 12 k-points, cell with vacuum): 7 s on 16 vCPUs (AMD EPYC).", "r²SCAN single point, 3 runs: from 7 s (20 atoms, 84 k-points) to 29 s (60 atoms, 12 k-points, cell with vacuum) on 4 vCPUs, summing to 62 s.", "r²SCAN relaxation in a fixed cell, 4 runs (cell with vacuum): from 23 s (100 atoms, 9 k-points, 3 steps) to 80 s (180 atoms, 3 k-points, 7 steps) on 16 vCPUs (Intel Xeon), summing to 2.6 min.", "r²SCAN single point, 7 runs (cell with vacuum): from 7 s (60 atoms, 6 k-points) to 73 s (180 atoms, 8 k-points) on 16 vCPUs, summing to 3.1 min.", "r²SCAN single point (20 atoms, 112 k-points): 21 s on 4 vCPUs (Intel Xeon).", "r²SCAN single point with band energies, 3 runs (cell with vacuum): from 31 s (100 atoms, 12 k-points, bands at 29 k-points) to 2.5 min (180 atoms, 8 k-points, bands at 22 k-points) on 16 vCPUs (Intel Xeon), summing to 3.5 min.", "r²SCAN single point with band energies, 2 runs (20 atoms, bands at 1 k-point): 6 s (32 k-points) and 6 s (54 k-points) on 4 vCPUs (Intel Xeon).", "HSE06 single point with band energies (20 atoms, 32 k-points, bands at 3 k-points): 5 s on 16 vCPUs (AMD EPYC).", "HSE06 single point, 3 runs (cell with vacuum): from 39 s (60 atoms, 6 k-points) to 2.6 min (120 atoms, 3 k-points) on 16 vCPUs (Intel Xeon), summing to 5.2 min.", "Together these used 8.6 vCPU-hours and 3 s of an H100.", "These runs were for 3 cuts of its faces together."]}}